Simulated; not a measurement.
{"material": "amorphous Hf₀.₆Ga₀.₄O₁.₁N₀.₄₇ on 4H-SiC", "family": "amorphous insulators on GaN and silicon carbide", "design": {"channel": "4H-SiC", "host": "Hf", "guest": "Ga", "share": 0.4, "nitrogen": 0.3}, "what": "one cell of amorphous Hf₀.₆Ga₀.₄O₁.₁N₀.₄₇", "formula": "Ga17Hf26N21O46", "method": "Quenched from the melt with the learned potential PET-MAD, which also gave the vibrations, and relaxed with its cell in r²SCAN (our DFT code). The gap with vibrations is from one snapshot, so its difference from the gap at rest is noisy. A gap is at Γ. It passes over one filled level for every 20 anions, and up to as many empty ones that are spread over fewer than ten atoms. The optical permittivity is from r²SCAN in VASP.", "check_against_measurements": {"summary": "Barriers for holes were compared with 18 photoemission values from three groups, mostly of simple oxides on GaN. A change of insulator within one group's values was 0.63 eV off, against 1.03 eV for predicting no change, but among the metal oxides alone it was hardly better than predicting no change. Barriers for electrons failed the same check (1.6 eV off, no better than no change), and oxynitrides, the interface's own dipole and the other properties are unchecked.", "properties": {"barrier for holes": {"bar": "missed, with an error in a change of 0.63 eV, where 0.5 was allowed and predicting no change gives 1.03", "least_change_taken_as_resolved": "0.65 eV"}}, "failed": {"barrier for electrons": "an error in a change of 1.63 eV, against a bar of 0.50 and 1.60 for predicting no change"}}, "known_limit": "Against 12 measured cases on GaN and SiC, ten of this method's conduction edges were within about 0.8 eV, as often high as low. MgO's was about 3 eV too low, and that of an oxide of Al and Ti 1.5 eV too high. So a change in the barrier for electrons between insulators was no better than predicting none.", "caveats": ["By our own rule, a cell is partly crystallised if its cations' strongest Bragg peak is over half a perfect crystal's. Glassy ones have 0.15 to 0.4 of it, and some lie between.", "The hybrid's gaps of these glasses can miss those of real films by about 2 eV either way. Silica's is 9.9 eV against a measured 8.9 (Afanas'ev and Stesmans, 2000), and MgO's barriers on GaN are 2.3 eV for holes and 0.1 for electrons, against a measured 1.2 and 2.8 (Supardan and colleagues, 2019)."], "quench_ps": 14.1, "partly_crystallised": false, "density_g_cm3": 7.98, "optical_permittivity_zz": 4.612, "gap_ev": {"r2scan": 3.146, "hse06": 4.022, "dielectric_dependent_pbe0": 4.478, "dielectric_dependent_pbe0_with_vibrations": 4.392}, "cations": {"Ga": {"anions_around": 4.0, "median_bond_angstrom": 1.906}, "Hf": {"anions_around": 6.192, "median_bond_angstrom": 2.12}}, "largest_force_left_ev_angstrom": 0.039, "structure_from_learned_potential": {"lattice_angstrom": [[11.282, 0.0, 0.0], [0.0, 11.282, 0.0], [0.0, 0.0, 11.282]], "sites_fractional": [["O", 0.9028, 0.964, 0.7399], ["Ga", 0.5675, 0.3665, 0.148], ["O", 0.0183, 0.0942, 0.5544], ["N", 0.0478, 0.6181, 0.551], ["Ga", 0.5442, 0.9926, 0.7534], ["O", 0.2564, 0.3163, 0.6085], ["Ga", 0.0083, 0.1804, 0.2695], ["N", 0.82, 0.7103, 0.8978], ["O", 0.2876, 0.7447, 0.3218], ["Hf", 0.8634, 0.7484, 0.0833], ["O", 0.4751, 0.89, 0.2151], ["Hf", 0.6354, 0.7563, 0.9095], ["O", 0.0535, 0.1632, 0.9812], ["Hf", 0.5786, 0.6925, 0.5843], ["O", 0.2277, 0.0833, 0.6323], ["O", 0.704, 0.4643, 0.7628], ["O", 0.1431, 0.9901, 0.8162], ["Hf", 0.8205, 0.5276, 0.8863], ["Ga", 0.3948, 0.7683, 0.8083], ["O", 0.4513, 0.3741, 0.4828], ["O", 0.9159, 0.3161, 0.1997], ["Ga", 0.4673, 0.2515, 0.3753], ["Ga", 0.6699, 0.9945, 0.9875], ["O", 0.652, 0.5755, 0.9655], ["Hf", 0.0515, 0.344, 0.9651], ["O", 0.5046, 0.0692, 0.6134], ["N", 0.9757, 0.8772, 0.9974], ["N", 0.2454, 0.9776, 0.0577], ["Ga", 0.41, 0.9265, 0.0723], ["Hf", 0.1042, 0.6185, 0.7298], ["O", 0.8868, 0.5697, 0.0783], ["N", 0.7575, 0.7259, 0.5133], ["Hf", 0.3505, 0.9556, 0.5539], ["N", 0.5343, 0.6751, 0.7639], ["O", 0.7911, 0.7253, 0.2539], ["Hf", 0.6389, 0.8371, 0.2432], ["O", 0.2498, 0.5202, 0.6876], ["Hf", 0.1497, 0.8482, 0.9326], ["N", 0.4073, 0.0959, 0.4036], ["Hf", 0.9535, 0.7103, 0.4294], ["O", 0.8802, 0.176, 0.3747], ["Hf", 0.858, 0.197, 0.5492], ["Hf", 0.7107, 0.5846, 0.3595], ["N", 0.6275, 0.2252, 0.4257], ["O", 0.211, 0.306, 0.0518], ["O", 0.6347, 0.5294, 0.522], ["N", 0.6666, 0.4486, 0.2526], ["Hf", 0.2472, 0.5928, 0.9821], ["Hf", 0.7796, 0.0956, 0.7752], ["O", 0.2105, 0.8536, 0.5816], ["N", 0.003, 0.033, 0.1924], ["O", 0.9259, 0.1976, 0.7255], ["O", 0.4258, 0.3151, 0.2265], ["Hf", 0.1894, 0.6357, 0.238], ["Hf", 0.9235, 0.4817, 0.5591], ["O", 0.1055, 0.5161, 0.91], ["O", 0.4821, 0.3758, 0.7168], ["N", 0.7023, 0.848, 0.0712], ["O", 0.0408, 0.7497, 0.2755], ["O", 0.8694, 0.3607, 0.9568], ["N", 0.6766, 0.9174, 0.8237], ["O", 0.2006, 0.9634, 0.3526], ["Hf", 0.5859, 0.0506, 0.4604], ["Ga", 0.9352, 0.4823, 0.214], ["O", 0.4176, 0.6231, 0.5147], ["O", 0.0414, 0.7853, 0.7641], ["Ga", 0.2932, 0.0512, 0.7861], ["Hf", 0.1031, 0.2226, 0.6498], ["Hf", 0.756, 0.295, 0.3062], ["N", 0.2447, 0.7118, 0.844], ["O", 0.3137, 0.5364, 0.1425], ["N", 0.1788, 0.7361, 0.0828], ["O", 0.0946, 0.4781, 0.1711], ["O", 0.3711, 0.48, 0.8997], ["O", 0.6822, 0.2221, 0.1649], ["Ga", 0.2568, 0.1117, 0.3461], ["Hf", 0.6156, 0.3554, 0.5808], ["Ga", 0.7913, 0.8891, 0.5074], ["Hf", 0.308, 0.3607, 0.7771], ["O", 0.9407, 0.5238, 0.7417], ["N", 0.3343, 0.1865, 0.8771], ["O", 0.5987, 0.1336, 0.8258], ["Hf", 0.5495, 0.4869, 0.8508], ["N", 0.5816, 0.3326, 0.9816], ["N", 0.4965, 0.851, 0.5052], ["O", 0.7898, 0.3658, 0.5003], ["O", 0.0113, 0.3333, 0.5466], ["N", 0.3926, 0.9242, 0.7457], ["Ga", 0.219, 0.1396, 0.005], ["Ga", 0.4267, 0.7457, 0.3914], ["Ga", 0.9002, 0.8388, 0.8386], ["Hf", 0.1277, 0.9054, 0.2076], ["N", 0.1645, 0.2346, 0.3015], ["O", 0.9571, 0.8736, 0.5065], ["O", 0.4621, 0.8038, 0.967], ["O", 0.7043, 0.9478, 0.3648], ["N", 0.8942, 0.5385, 0.3702], ["O", 0.7151, 0.231, 0.6634], ["Ga", 0.4943, 0.1918, 0.9366], ["Ga", 0.7437, 0.2581, 0.0122], ["N", 0.8, 0.1043, 0.9672], ["O", 0.5173, 0.0511, 0.0292], ["Ga", 0.9457, 0.0448, 0.0374], ["Hf", 0.2476, 0.3731, 0.2155], ["Hf", 0.3127, 0.4784, 0.5199], ["Hf", 0.0699, 0.9409, 0.6389], ["O", 0.1307, 0.3096, 0.8085], ["O", 0.5649, 0.689, 0.3165], ["O", 0.2368, 0.4896, 0.3631], ["O", 0.7508, 0.035, 0.5726]]}, "structure_after_r2scan": {"lattice_angstrom": [[11.224, 0.046, -0.045], [0.046, 11.428, 0.095], [-0.045, 0.095, 11.124]], "sites_fractional": [["O", 0.9027, 0.9639, 0.7364], ["Ga", 0.5657, 0.365, 0.1429], ["O", 0.0195, 0.0966, 0.5538], ["N", 0.0437, 0.6226, 0.5454], ["Ga", 0.5459, 0.9878, 0.7533], ["O", 0.2596, 0.3161, 0.6123], ["Ga", 0.0086, 0.1779, 0.2722], ["N", 0.8222, 0.7082, 0.8993], ["O", 0.2755, 0.7514, 0.3156], ["Hf", 0.872, 0.7468, 0.0858], ["O", 0.4745, 0.8765, 0.2232], ["Hf", 0.636, 0.7535, 0.9112], ["O", 0.0553, 0.164, 0.9886], ["Hf", 0.571, 0.695, 0.575], ["O", 0.2314, 0.0835, 0.6271], ["O", 0.7016, 0.4638, 0.7603], ["O", 0.1451, 0.9929, 0.8172], ["Hf", 0.8217, 0.5276, 0.8851], ["Ga", 0.3928, 0.7675, 0.8079], ["O", 0.4545, 0.3782, 0.4822], ["O", 0.9166, 0.3139, 0.1984], ["Ga", 0.4699, 0.2559, 0.3777], ["Ga", 0.6743, 0.9906, 0.9911], ["O", 0.652, 0.5738, 0.9645], ["Hf", 0.0522, 0.3436, 0.9694], ["O", 0.5041, 0.0636, 0.6108], ["N", 0.9723, 0.8809, 0.9949], ["N", 0.248, 0.9748, 0.0635], ["Ga", 0.4132, 0.9232, 0.0748], ["Hf", 0.1006, 0.623, 0.7252], ["O", 0.8853, 0.5682, 0.0782], ["N", 0.7546, 0.7339, 0.5111], ["Hf", 0.3466, 0.9543, 0.5469], ["N", 0.5331, 0.6768, 0.7613], ["O", 0.7943, 0.7214, 0.2581], ["Hf", 0.6494, 0.8346, 0.2499], ["O", 0.2447, 0.5198, 0.6871], ["Hf", 0.1493, 0.8477, 0.9337], ["N", 0.411, 0.1016, 0.3967], ["Hf", 0.9405, 0.7149, 0.4252], ["O", 0.8784, 0.1739, 0.375], ["Hf", 0.8582, 0.1994, 0.5504], ["Hf", 0.706, 0.5763, 0.3556], ["N", 0.6301, 0.227, 0.4293], ["O", 0.2153, 0.3051, 0.0527], ["O", 0.6361, 0.5327, 0.5214], ["N", 0.6661, 0.4462, 0.2469], ["Hf", 0.2413, 0.5902, 0.9833], ["Hf", 0.781, 0.0948, 0.7764], ["O", 0.2102, 0.852, 0.5873], ["N", 0.0126, 0.0301, 0.1998], ["O", 0.9289, 0.1927, 0.7272], ["O", 0.4252, 0.3187, 0.2255], ["Hf", 0.1803, 0.6322, 0.2425], ["Hf", 0.9269, 0.4804, 0.5544], ["O", 0.1003, 0.5136, 0.9087], ["O", 0.4796, 0.3793, 0.717], ["N", 0.7069, 0.8451, 0.076], ["O", 0.0325, 0.753, 0.269], ["O", 0.8685, 0.3599, 0.9557], ["N", 0.6808, 0.9154, 0.8271], ["O", 0.213, 0.9661, 0.3657], ["Hf", 0.586, 0.0527, 0.4575], ["Ga", 0.9334, 0.4777, 0.213], ["O", 0.414, 0.6265, 0.5093], ["O", 0.0399, 0.7875, 0.7668], ["Ga", 0.2968, 0.05, 0.7836], ["Hf", 0.1066, 0.2212, 0.6501], ["Hf", 0.755, 0.2926, 0.3045], ["N", 0.2429, 0.7107, 0.8446], ["O", 0.3099, 0.5402, 0.1479], ["N", 0.1706, 0.732, 0.082], ["O", 0.0932, 0.4747, 0.1655], ["O", 0.3698, 0.4813, 0.9017], ["O", 0.6797, 0.2211, 0.1647], ["Ga", 0.2578, 0.1172, 0.346], ["Hf", 0.618, 0.3601, 0.5858], ["Ga", 0.7929, 0.8947, 0.5132], ["Hf", 0.3054, 0.3611, 0.781], ["O", 0.9382, 0.5272, 0.7371], ["N", 0.3349, 0.1826, 0.8778], ["O", 0.5978, 0.1269, 0.8262], ["Hf", 0.5471, 0.4894, 0.8491], ["N", 0.5812, 0.3296, 0.9765], ["N", 0.4931, 0.8541, 0.493], ["O", 0.7905, 0.3681, 0.5], ["O", 0.0131, 0.3323, 0.5459], ["N", 0.3934, 0.9221, 0.7452], ["Ga", 0.2209, 0.1367, 0.006], ["Ga", 0.4261, 0.7665, 0.364], ["Ga", 0.8945, 0.8399, 0.8383], ["Hf", 0.1373, 0.903, 0.2185], ["N", 0.1619, 0.238, 0.3045], ["O", 0.9585, 0.8755, 0.5031], ["O", 0.4638, 0.8024, 0.9702], ["O", 0.7085, 0.9547, 0.3615], ["N", 0.895, 0.5371, 0.3686], ["O", 0.7167, 0.2333, 0.6678], ["Ga", 0.4959, 0.1871, 0.9376], ["Ga", 0.7444, 0.256, 0.01], ["N", 0.8014, 0.1026, 0.9713], ["O", 0.5205, 0.0464, 0.0357], ["Ga", 0.95, 0.0429, 0.0416], ["Hf", 0.2475, 0.3736, 0.2174], ["Hf", 0.3161, 0.483, 0.5216], ["Hf", 0.0691, 0.9422, 0.6388], ["O", 0.1292, 0.3078, 0.8104], ["O", 0.5665, 0.6864, 0.3163], ["O", 0.2321, 0.489, 0.3659], ["O", 0.75, 0.0384, 0.575]]}, "run_times": ["r²SCAN and HSE06 on the channel's crystal in our DFT code (8 atoms): 8 s on 16 vCPUs (Intel Xeon).", "melt, quench and vibrations of the glass with PET-MAD, 6 runs (110 atoms): 937 to 1,235 s each on 4 vCPUs (Intel Xeon).", "r²SCAN relaxation of the glass in our DFT code, 6 runs (110 atoms): 159 to 661 s each on 16 vCPUs (AMD EPYC, Intel Xeon).", "levels of the glass in our DFT code, once with HSE06 and twice with dielectric-dependent PBE0, 6 runs (110 atoms): 504 to 989 s each on 16 vCPUs (AMD EPYC, Intel Xeon).", "melt and quench of the insulator on the channel with PET-MAD, 10 runs (281 atoms): 1,004 to 1,650 s each on 16 vCPUs (AMD EPYC).", "r²SCAN relaxation of the stack in our DFT code, 10 runs (377 atoms): 273 to 536 s each on 16 vCPUs (AMD EPYC, Intel Xeon)."]}